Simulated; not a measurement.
{"formula": "BaPd2As2", "space_group": "I4/mmm", "property": "relaxed structure and ground state", "method": {"name": "optB86b-vdW", "program": "VASP 6.6.1", "in_general": "The crystal is relaxed with density functional theory in VASP, a plane-wave PAW code, using optB86b-vdW, a nonlocal van der Waals functional, with spin. DFT starts from a learned potential's guess (PET-MAD or PET-OMat) where that lies near the starting structure, and from the starting structure too where the guess goes far. A few collinear magnetic orders are tried wherever a moment survives, and the relaxation keeps the starting symmetry unless such an order lowers it. All this is at 0 K, for perfectly ordered crystals, without zero-point energy, spin–orbit coupling or a Hubbard U. VASP gives the energies, forces and stresses, and our own optimiser moves the atoms and the cell, with the stress corrected for the finite cutoff."}, "values": {"volume_Å3_per_atom": 21.07, "density_g_per_cm3": 7.88, "formation_energy_eV_per_atom": -0.781, "band_gap_eV": 0.0, "magnetic_order": "none"}, "structure": {"cell": {"a": 4.5, "c": 10.401}, "sites": [["Ba", "2a", 0, 0, 0], ["Pd", "4d", 0, 0.5, 0.25], ["As", "4e", 0, 0, 0.3705]], "relaxed_in": "optB86b-vdW", "starting_structure": "a calculated one from the Materials Project", "before_relaxation": {"space_group": "I4/mmm", "cell": {"a": 4.531, "c": 10.696}, "sites": [["Ba", "2a", 0, 0, 0], ["Pd", "4d", 0, 0.5, 0.25], ["As", "4e", 0, 0, 0.3681]]}}, "notes_on_the_results": {"notes": ["Relaxed BaPd₂As₂: space group I4/mmm, 5 atoms in the primitive cell, 21.07 Å³ per atom, 7.88 g/cm³", "Neighbours: Ba has 8 Pd at 3.44 Å and 8 As at 3.46 Å [2 more As at 3.85 Å]. Pd has 4 As at 2.58 Å, 4 Pd at 3.18 Å and 4 Ba at 3.44 Å [PdAs₄ tetrahedron, angles 104 to 122°]. As has 4 Pd at 2.58 Å, 1 As at 2.69 Å and 4 Ba at 3.46 Å.", "Formation energy: −0.781 eV per atom, from bcc Ba (space group Im-3m), fcc Pd (space group Fm-3m, ferromagnetic in optB86b-vdW, unlike the real metal) and grey As (space group R-3m).", "Magnetism: no moments. No lower state came from starting with parallel spins.", "Band gap (optB86b-vdW): none, so it is a metal. The density of states at the Fermi level, averaged over about 0.1 eV, is 0.44 per eV per atom."]}, "run_times": {"this_calculation": ["The learned potential PET-MAD, first guess at the structure, which DFT may not use (5 atoms): 16 s on 4 vCPUs (Intel Xeon).", "VASP, optB86b-vdW single point, 4 runs (5 atoms): from 25 s (200 k-points, light settings) to 55 s (512 k-points) on 16 vCPUs, summing to 2.9 min.", "The learned potential PET-OMat, finite-difference Hessian to precondition DFT's relaxation, 2 runs (5 atoms): 8 to 9 s each on 4 vCPUs (Intel Xeon).", "VASP, optB86b-vdW relaxation, 2 runs (5 atoms): 2.2 min (200 k-points, 4 steps) and 2.5 min (512 k-points, 3 steps) on 16 vCPUs (AMD EPYC).", "VASP, optB86b-vdW single point with band energies (5 atoms, 400 k-points, bands at 128 k-points): 70 s on 16 vCPUs (AMD EPYC).", "Together these used 2.4 vCPU-hours."]}}